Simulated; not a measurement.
{"formula": "Sr13Mg2", "space_group": "P-1", "property": "magnetic ground state among collinear orders", "method": {"name": "r²SCAN", "program": "dft", "known_error": "On metals with no moment on V to Ni or in an f shell in our tests, it told rightly whether a magnet has a net moment or is an antiferromagnet in 4 of 7, gave moments to 7 of 18 that have no magnetic order, and made weak magnets' moments several times too large. Its competing phases and elements may have used any of our builds. Put on one zero, their energies agreed within 0.13 meV per atom in nine of ten, but about one magnetic run in fifty ended in another state."}, "notes": ["The moments are spins alone, and a site's is that within a sphere whose radius is about 0.4 of its atom's shortest bond.", "A label such as Sr3 counts that element's sites, in the structure's order.", "The polarisation is averaged over about 0.1 eV."], "caution": "Some of these results are doubtful; see the notes after them.", "structure": {"cell": {"a": 7.554, "b": 9.936, "c": 11.344, "alpha": 69.35, "beta": 77.67, "gamma": 81.54}, "sites": [["Sr", "1a", 0, 0, 0], ["Sr", "2i", 0.0378, 0.4183, 0.7027], ["Sr", "2i", 0.2141, 0.1759, 0.2357], ["Sr", "2i", 0.2572, 0.5992, 0.937], ["Sr", "2i", 0.2723, 1.0016, 0.6391], ["Sr", "2i", 0.4426, 0.3844, 0.411], ["Sr", "2i", 0.4769, 0.7973, 0.1576], ["Mg", "2i", 0.1402, 0.7781, 0.4653]], "relaxed_in": "r²SCAN", "starting_structure": "a calculated one from the Alexandria database"}, "values": {"magnetic_order": "ferromagnetic", "kind_of_order_is_decided_in_this_method": false, "net_moment_μB_per_formula_unit": 1.07, "magnetisation_T": 0.016, "site_moments_μB": {"Sr3": 0.02, "Sr4": 0.02}, "spin_polarisation_at_fermi_level_percent": 31, "list_of_orders_from_another_structure_or_filling": [{"order": "parallel spins with another filling of the orbitals", "energy_meV_per_magnetic_atom": -35}, {"order": "parallel spins", "energy_meV_per_magnetic_atom": 0}]}, "ground_state": {"method": "r²SCAN", "program": "dft", "energy_above_hull_meV_per_atom": 30}, "notes_on_the_results": {"notes": ["By their coarse meshes of k-points, the list's energies can be several meV off.", "The runs in the list of orders had another structure, spin state or filling of the orbitals than the ground state, so their energies don't measure the coupling of its spins.", "The magnetic order is undecided, since a rougher run with opposed spins, which are slight within the atomic spheres, ended near or below parallel spins and wasn't followed up. The values are for the lowest of the other states. DFT often gives a metal weak moments that the real one lacks, so this one's may not be real.", "No state is clearly lower than this one, of those found from 14 collinear starts. The list's distances and energies, per magnetic atom, are from rougher runs with fewer k-points, on one structure close to the final one. The lowest of them is this state. One rougher run, whose opposed spins are slight within the atomic spheres, ended 0.6 meV per magnetic atom above parallel spins, and isn't counted among the other states. The atoms that count as magnetic here are 54% of the Sr.", "Parallel spins gain 27 meV per magnetic atom by a distortion that changes the crystal's symmetry, to which an opposed start led. No other order was obtained there, so none is compared with it.", "A distortion to a lower symmetry shifts atoms by up to 0.02 Å, which is averaged out in the structure that is given."]}}